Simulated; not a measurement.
{"formula": "CsK2ZrCl8", "space_group": "P2/m", "property": "orbital make-up of the electronic states", "method": {"name": "r²SCAN+rVV10, with Löwdin's projections of the states", "program": "our DFT code", "known_error": "In our tests on 61 crystals, our DFT code and VASP agreed within 0.05 eV on a centre and 1 point on a share nine times in ten, but another choice of orbitals often changes a share by 10 to 60% of itself, and typically moves a centre by 0.1 eV, or by 0.3 for an early metal's d and 0.7 for a metal's p."}, "notes": ["Our DFT code projects the states on free atoms' orbitals, made orthogonal by Löwdin's method, and our own script averages over energy, so counts and shares are approximate.", "A shell's centre is the mean energy of the middle 80% of its filled states, over all its element's atoms, and its marks are the means around their 10% and 90% points. Its count includes its share of the bonds, so a formally empty shell has one too.", "Energies are from the valence-band top, and states are counted down to −17 eV. A shell may have gaps between its marks, so its centre is a mean and needn't be a level. Weight in a distant band can pull a mark far out, and the centre too.", "The shares of the highest filled and the lowest empty state are means over any states that are degenerate with them. Those within 0.3 eV can differ, since a flatter band nearby can outweigh that state.", "The rest of the states lies in shells that aren't named, such as most elements' outer s, or in no orbital, as between the atoms. Most metals' empty p shells aren't projected on, so their neighbours' counts and shares take in part of that weight.", "The empty d shell of Cs isn't projected on, so the other atoms' shares take in part of that weight.", "These states are calculated without spin–orbit coupling, which would split Cs 5p.", "The remaining notes are on the crystal's structure and ground state.", "r²SCAN+rVV10 can choose the wrong magnetic order, or give one to a crystal that really has none."], "caution": "The crystal's structure or ground state is in some doubt; see the notes after the results.", "structure": {"cell": {"a": 5.619, "b": 6.9, "c": 9.134, "beta": 107.85}, "sites": [["Cs", "1a", 0, 0, 0], ["K", "2n", 0.3523, 0.5, 0.6903], ["Zr", "1c", 0, 0, 0.5], ["Cl", "2m", 0.3632, 0, 0.737], ["Cl", "2n", 0.2404, 0.5, 0.9995], ["Cl", "4o", 0.1819, 0.2547, 0.3779]], "relaxed_in": "r²SCAN+rVV10", "starting_structure": "a calculated one from the Alexandria database"}, "values": {"filled_shells": {"Cs 5p": {"electrons_per_atom": 6.0, "centre_eV": -6.79, "lower_mark_eV": -6.8, "upper_mark_eV": -6.5}, "K 3p": {"electrons_per_atom": 6.0, "centre_eV": -12.17, "lower_mark_eV": -12.2, "upper_mark_eV": -12.1}, "Zr 4d": {"electrons_per_atom": 2.4, "centre_eV": null, "lower_mark_eV": null, "upper_mark_eV": -2.6}, "Cl 3p": {"electrons_per_atom": 5.5, "centre_eV": -2.31, "lower_mark_eV": -3.7, "upper_mark_eV": -1.3}}, "shares_within_0.3_eV_of_the_valence_band_top_percent": {"Cl 3p": 97, "the rest": 3}, "shares_within_0.3_eV_of_the_conduction_band_bottom_percent": {"Cl 3p": 98, "the rest": 2}, "shares_of_the_highest_filled_state_percent": {"Cl 3p": 98, "the rest": 2}, "shares_of_the_lowest_empty_state_percent": {"Cl 3p": 97, "the rest": 3}}, "ground_state": {"method": "r²SCAN+rVV10", "program": "our DFT code", "energy_above_hull_meV_per_atom": 38, "magnetic_order": "antiferromagnetic"}, "notes_on_the_results": {"notes": ["Part of Zr 4d lies far down, among the s bands, which pull its lower mark down to −13.1 eV, and can pull its centre too, which comes out at −4.25 eV, so neither is given as a value.", "The highest energy at which Cs 5p holds most of the states is −6.66 eV, and the next band begins 2.35 eV above that. The highest energy at which K 3p holds most of the states is −12.01 eV, and the next band begins 5.10 eV above that.", "The remaining notes are on the crystal's structure and ground state.", "The crystal's relaxation began in space group P-1 with 12 atoms in the primitive cell, and ended within 0.03 Å of the higher symmetry of space group P2/m.", "Where a spin is spread over several atoms, as here, the gap in r²SCAN+rVV10 was typically about half of HSE06's in our tests."]}, "run_times": {"this_property": ["Our DFT code, r²SCAN+rVV10 single point with density of states, 3 runs (24 atoms, 336-point k-mesh for the density of states, spin-polarised): from 3.2 min (60 k-points) to 5.2 min (120 k-points) on 16 vCPUs (Intel Xeon), summing to 12 min."]}}